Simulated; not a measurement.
{"formula": "Li2La3CmSb2O12", "space_group": "P1", "property": "Mössbauer parameters", "of": {"nucleus": "121Sb"}, "method": {"name": "r²SCAN", "program": "dft", "known_error": "In our tests its isomer shifts missed 16 measured ones by 0.5 mm/s on average, and its quadrupole couplings missed 83 measured ones of various elements, three of them Sb's, by 10% in the median."}, "notes": ["The parameters are for atoms at rest. Velocities are for the γ ray of 37.13 keV. The coupling is eQVzz, for the ground level's tabulated quadrupole moment Q of −543 mb (Stone, IAEA, INDC(NDS)-0833, 2021). A site's number counts its element's sites in the structure's order.", "The hyperfine field rests on the calculated magnetic order, leaves out its orbital and dipolar parts, and isn't given as a value. At Sb in Pd₂MnSb it was 15% too large (Phys. Rev. C 13, OSTI 7362589).", "The isomer shift is against InSb, from the density at the nucleus by a straight line that is fitted to the measured shifts of 16 sites. In our tests that line put InSb itself at +0.47 mm/s, and not at zero. How well it ranks similar crystals hasn't been tested.", "Spin–orbit coupling is left out, which can move the gradients at and beside Cm and Sb. In our tests it moved some heavy elements' by next to nothing, and Bi's in Bi₂Se₃ by over half.", "The gradients are those of the magnetic state, whose order, uneven filling of the orbitals or slight distortion can give a site a gradient or an asymmetry that the structure's symmetry forbids.", "Where the asymmetry is near 1, the signs and Vzz's axis say little.", "The remaining notes are on the crystal's structure and ground state.", "Nearly all the compounds of Cm from which the hull is built are copies of like elements' compounds, so a missing competing phase is likelier than usual.", "The gap in r²SCAN is typically 20 to 30% too narrow, by our tests.", "With spin–orbit coupling a gap in r²SCAN is usually too narrow, so it needn't be nearer the real one than the gap without.", "r²SCAN can choose the wrong magnetic order, or give one to a crystal that really has none."], "caution": "Some of these results are doubtful; see the notes after them.", "structure": {"cell": {"a": 5.59, "b": 5.75, "c": 7.955, "alpha": 90.01, "beta": 90.41, "gamma": 90.24}, "sites": [["Li", "1a", 0, 0, 0], ["Li", "1a", 0.49, 0.4997, 0.507], ["La", "1a", 0.0062, 0.5514, 0.2531], ["La", "1a", 0.4838, 0.0487, 0.2531], ["La", "1a", 0.9818, 0.4528, 0.7553], ["Cm", "1a", 0.5106, 0.9452, 0.7509], ["Sb", "1a", -0.0026, 0.003, 0.5063], ["Sb", "1a", 0.4915, 0.5014, 1.0015], ["O", "1a", 0.1009, 0.0306, 0.7447], ["O", "1a", 0.1855, 0.2881, 0.4541], ["O", "1a", 0.204, 0.31, 0.0474], ["O", "1a", 0.281, 0.8084, 0.4594], ["O", "1a", 0.3003, 0.7844, 0.0534], ["O", "1a", 0.4033, 0.5383, 0.7615], ["O", "1a", 0.584, 0.4728, 0.2423], ["O", "1a", 0.6777, 0.2156, 0.9486], ["O", "1a", 0.7103, 0.1932, 0.556], ["O", "1a", 0.7752, 0.7, 0.9568], ["O", "1a", 0.8006, 0.7226, 0.5573], ["O", "1a", 0.9054, 0.9761, 0.2652]], "relaxed_in": "r²SCAN", "starting_structure": "a guess, made by putting other elements into another crystal's structure, with its cell estimated from like compounds, by learned potentials and a fit to DFT's volumes"}, "values": {"sites": {"Sb1": {"isomer_shift_mm_per_s": 8.06, "quadrupole_coupling_mm_per_s": 0.54, "Vzz_1e21_V_per_m2": 1.23, "asymmetry": 0.99, "contact_hyperfine_field_T": null}, "Sb2": {"isomer_shift_mm_per_s": 8.09, "quadrupole_coupling_mm_per_s": 0.87, "Vzz_1e21_V_per_m2": -1.97, "asymmetry": 0.35, "Vzz_axis": "at 31° to its shortest bond (to O)", "contact_hyperfine_field_T": null}}, "mean_isomer_shift_mm_per_s": 8.07}, "ground_state": {"method": "r²SCAN", "program": "dft", "energy_above_hull_meV_per_atom": 3, "magnetic_order": "ferromagnetic", "kind_of_order_is_decided_in_this_method": false}, "notes_on_the_results": {"notes": ["At Sb1 the asymmetry is so near 1 that the quadrupole coupling and Vzz have no sign.", "At Sb1 the calculation gives a contact hyperfine field of +3.9 T, counted as positive along the crystal's net spin moment.", "At Sb2 the calculation gives a contact hyperfine field of +3.0 T, counted as positive along the crystal's net spin moment.", "By Löwdin's projections, Sb1's valence shell holds 0.96 s and 1.82 p electrons, of which the p orbital along the axis of Vzz holds 0.61 electrons, and the two across it 0.61 each on average; Sb2's valence shell holds 0.95 s and 1.82 p electrons, of which the p orbital along the axis of Vzz holds 0.61 electrons, and the two across it 0.61 each on average. These counts move charge from anions to cations, so they compare only between sites with like neighbours, and to about 0.03 electron. In our tests an imbalance of under 0.2 electron followed the gradient poorly. In a few test crystals an s electron was worth about −19 mm/s of shift, and a p electron +1.", "The remaining notes are on the crystal's structure and ground state.", "The magnetic order is undecided, since the lowest states are too close to rank with confidence.", "The gap depends on the order: in r²SCAN and on the same k-points, another state, with opposed spins and no net moment, has a gap that is 0.07 eV wider."]}, "run_times": {"this_property": ["r²SCAN single point with electric field gradients (20 atoms, 160 k-points, spin-polarised): 56 s on 16 vCPUs (AMD EPYC).", "r²SCAN single point (20 atoms, 160 k-points, spin-polarised): 3.4 min on 16 vCPUs (Intel Xeon).", "Together these used 69 vCPU-minutes."]}}